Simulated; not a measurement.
{"fragment": "CHCHCH", "formula": "C3H3", "face": "tetragonal MoSi₂(112)", "about": "Part of a network of reactions for the thermal atomic layer deposition of MoSi2 on itself. The slab was cut from the crystal at rev-vdW-DF2's lattice (a = 3.215, c = 7.867 Å), and is 8.3 Å thick, with its lowest 57% of atoms held and Si outermost. In rev-vdW-DF2 it had the lowest surface energy of 19 endings of 9 low-index faces that aren't polar, each in its smallest cell, at chemical potentials midway between those of the film's equilibria with its two neighbouring solids. In rev-vdW-DF2's tests of this slab with Cl, CO and an adatom, a finer k-mesh than the energies' moved an energy of adsorption by up to 0.02 eV (1.8%), a wider cell (where the site was the same) by 0.03 eV (2.3%), and more held layers by 0.09 eV (7.4%), where the percentages are of those energies' mean size. Its outer atoms shift off their symmetric places, in patterns that lie within 0.02 eV a cell of one another. The film is taken to be this form of the crystal, though it may grow in another, or be amorphous.", "method": "Plane-wave PAW DFT. rev-vdW-DF2 made the structures and vibrations, from starts that learned potentials proposed, and r²SCAN+rVV10, optB88-vdW and RPBE are single points on those structures. optB88-vdW is close kin to rev-vdW-DF2, so their agreement shows little, and RPBE has no dispersion, so it binds large fragments too weakly. A star marks what is adsorbed. Each fragment is alone in its cell on a clean face, where a film that grows is crowded and rough. Energies are electronic, with no zero-point energy unless they say so. The slab is Mo24Si60, with its lowest 48 atoms held, in a cell of 1.24 nm² by 25 Å, with a dipole correction. Its k-mesh is 2×2 shifted for structures and 3×3 for energies, which are extrapolated from a Gaussian smearing of 0.2 eV. Each energy had a search for lower electronic states. rev-vdW-DF2's also tested for a magnet, and the other methods have spin only where it found one. Free molecules and solids were relaxed in rev-vdW-DF2 too, in cells and meshes of their own, and each method has one cutoff for them and the slab. Atoms count as bonded within 1.22 times the sum of their covalent radii plus 0.1 Å, and hollows of different stacking aren't told apart. Wavenumbers are with the slab held still, so by the reduced mass the stretch of a bond to one of its atoms is too low, by up to about half where that atom is much the lighter.", "search": "The learned potential PET-MAD relaxed 112 starts, which were made by docking it at random sites. It then tried 64 changes to the lowest. Another learned potential relaxed 144 more starts. DFT relaxed 5 of the proposed structures.", "known_errors": ["Against 9 binding energies of H, O and small molecules on Ru, Rh and Ir, derived from measurements, the mean absolute error was 0.33 eV (29% of the mean size) in rev-vdW-DF2, 0.49 (43%) in r²SCAN+rVV10, 0.33 (29%) in optB88-vdW and 0.29 (25%) in RPBE. In rev-vdW-DF2, all of them were too strong. RPBE's error is mostly that of NH₃ and two alkanes, which it binds too weakly or not at all. In rev-vdW-DF2, 7 differences between them of over 0.2 eV (0.61 on average) were 25% off, and 100% had the right sign. So rev-vdW-DF2 missed our pass mark (0.2 eV and 25%, with differences under 50% off and 85% right in sign). Trends between faces are barely tested. No measured case had a halogen, a precursor or a large ligand, or was on Mo or a compound.", "A random 75 early fragments were searched again, about three times as hard and from another seed. In rev-vdW-DF2 that found a state over 0.1 eV lower (3% of a mean formation energy) in 6 of them, by at most 0.8 eV. The larger ones among them had had about 50 to 65 starts on PET-MAD, where later ones have 112."], "first_starts_that_became_something_else_on_PET-MAD": {"cyclo[CHCHCH]*": 4}, "formation_energy_eV": {"reaction": "3 CH4(g) → CHCHCH* + 4.5 H2(g)", "rev-vdW-DF2": 3.19, "r²SCAN+rVV10": 3.51, "optB88-vdW": 3.15, "RPBE": 4.06, "range": "0.91 eV, 26% of their mean size (0.36 eV without RPBE)", "signs": "agree"}, "in_rev-vdW-DF2": {"bonded": "C to 1 Mo and 1 Si; C to 1 Si", "bonds_to_the_slab_Å": {"C1–Si(s)": [1.86], "C1–Mo(s)": [2.33], "C5–Si(s)": [1.89]}, "own_bonds_Å": {"C1–H2": 1.11, "C1–C3": 1.48, "C3–H4": 1.1, "C3–C5": 1.36, "C5–H6": 1.1}, "bader_charge_e": -1.58, "bader_charges_e": {"C1": -0.95, "H2": 0.04, "C3": -0.01, "H4": 0.03, "C5": -0.72, "H6": 0.03}, "work_function_eV": {"clean": 4.58, "with_it": 4.41}, "d_band_centre_of_the_bonded_atoms_when_clean_eV": -0.28, "largest_move_of_a_slab_atom_Å": 0.35, "poses_and_their_eV_above_it_on_the_structures_mesh": [["C to 1 Mo and 1 Si; C to 1 Si", 0.0], ["C to 2 Si; C to 1 Si", 0.03], ["C to 1 Mo and 2 Si; C to 1 Si", 0.17], ["C to 1 Mo and 1 Si; C to 1 Si", 0.21], ["C to 1 Mo and 1 Si; C to 1 Si; C to 2 Si", 0.29]], "structure_Å": "C1 0.00 0.00 1.03; H2 -1.01 0.40 1.27; C3 0.94 0.42 2.09; H4 0.67 0.11 3.11; C5 2.00 1.25 1.94; H6 2.55 1.57 2.83; Mo(s) 0.69 0.41 -1.16; Si(s) -0.45 -1.53 0.07; Si(s) 2.48 1.83 0.20"}, "run_times": ["a search for a fragment's poses with the learned potential PET-MAD (90 atoms): 680 s on 16 vCPUs (AMD EPYC).", "relaxations with a learned potential, and not DFT (90 atoms): 17 s on one shared H100.", "rev-vdW-DF2 relaxation of a slab, 6 runs (84 to 90 atoms): 23 to 233 s each on 16 vCPUs (AMD EPYC, Intel Xeon).", "rev-vdW-DF2 single point on a slab, with a search for lower electronic states, 4 runs (84 to 90 atoms): 16 to 334 s each on 16 vCPUs (AMD EPYC).", "r²SCAN+rVV10 single point on a slab, with a search for lower electronic states, 2 runs (84 to 90 atoms): 92 to 159 s each on 16 vCPUs (AMD EPYC).", "optB88-vdW single point on a slab, with a search for lower electronic states, 2 runs (84 to 90 atoms): 29 to 49 s each on 16 vCPUs (AMD EPYC).", "RPBE single point on a slab, with a search for lower electronic states, 2 runs (84 to 90 atoms): 40 to 41 s each on 16 vCPUs (AMD EPYC).", "rev-vdW-DF2 force constants of an adsorbate by finite differences in the DFT code (90 atoms): 462 s on 16 vCPUs (AMD EPYC)."]}